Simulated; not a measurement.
{"formula": "Ni4PdAlP", "space_group": "P4/mmm", "property": "relaxed structure and formation energy", "method": {"name": "r²SCAN", "program": "dft", "known_error": "On alloys and other crystals with few anions or none in our tests, it missed measured formation enthalpies by 0.05 eV per atom and volumes by 1.5% on average. Its competing phases and elements may have used any of our builds. Put on one zero, their energies agreed within 0.13 meV per atom in nine of ten, but about one magnetic run in fifty ended in another state."}, "notes": ["A learned potential took the relaxation's first steps, and DFT finished it. No distortion of lower symmetry was looked for, except any that an order of spins or orbitals brings, so the crystal may be unstable against one.", "The hull is built from a list of measured and predicted phases of these elements, in the same method. Most of those were relaxed by a learned potential and then loosely by DFT, which in a few left the potential's cell as it was.", "In our tests the cohesive energies of 22 transition metals missed by 0.4 eV per atom on average, and a compound carries its elements' errors in proportion.", "The states at the Fermi level are averaged over about 0.1 eV.", "Our list of phases has no other structure of this formula, so none was compared."], "structure": {"cell": {"a": 3.617, "c": 6.359}, "sites": [["Ni", "4i", 0, 0.5, 0.298], ["Pd", "1a", 0, 0, 0], ["Al", "1c", 0.5, 0.5, 0], ["P", "1b", 0, 0, 0.5]], "relaxed_in": "r²SCAN", "before_relaxation": {"source": "a calculated one from the Open Quantum Materials Database", "space_group": "P4/mmm", "cell": {"a": 3.652, "c": 6.384}, "sites": [["Ni", "4i", 0, 0.5, 0.2982], ["Pd", "1a", 0, 0, 0], ["Al", "1c", 0.5, 0.5, 0], ["P", "1b", 0, 0, 0.5]]}}, "values": {"formation_energy_eV_per_atom": -0.57, "energy_above_hull_meV_per_atom": 0, "cohesive_energy_eV_per_atom": 4.81, "band_gap_eV": 0.0, "states_at_fermi_level_per_eV_per_atom": 0.16, "unenhanced_sommerfeld_coefficient_mJ_per_K2_per_mol_of_atoms": 0.37, "density_g_per_cm3": 7.97, "volume_Å3_per_atom": 11.89, "magnetic_order": "none", "dimensions_of_bonding": 3, "is_polar": false, "nearest_neighbours_Å": {"Ni–P": 2.22, "Pd–Al": 2.56}, "neighbours": {"Ni": "2 P at 2.22 Å (109° apart), 5 Ni (4 at 2.56 and 1 at 2.57 Å), 2 Pd at 2.62 Å and 2 Al at 2.62 Å", "Pd": "4 Al at 2.56 Å and 8 Ni at 2.62 Å [cuboctahedron]", "Al": "4 Pd at 2.56 Å and 8 Ni at 2.62 Å [cuboctahedron]", "P": "8 Ni at 2.22 Å [PNi₈ cube]"}, "shortest_distances_of_other_pairs_Å": {"Pd–Pd": 3.62, "Al–Al": 3.62}, "lowest_mixture_of_other_formulas": [{"formula": "Ni5AlP", "space_group": "P4/mmm", "share_of_atoms": 0.5, "formation_energy_eV_per_atom": -0.535, "structure_is_by_analogy": true}, {"formula": "Ni3P", "space_group": "I-4", "share_of_atoms": 0.286, "formation_energy_eV_per_atom": -0.438, "structure_is_from": "the Materials Project"}, {"formula": "Pd2Al", "space_group": "Pnma", "share_of_atoms": 0.214, "formation_energy_eV_per_atom": -0.828, "structure_is_from": "the Materials Project"}], "energy_above_that_mixture_meV_per_atom": 0}, "notes_on_the_results": {"notes": ["The formation energy is relative to ferromagnetic fcc Ni, fcc Pd (ferromagnetic in r²SCAN, unlike the real metal; the moments lower that metal by about 10 meV per Pd atom), fcc Al and black P (measured enthalpies usually start from red P or else from white P, which lies higher).", "No lower state came from starting with parallel spins.", "Its electrons could fill whole bands, but these overlap the next by at least 1.75 eV."]}, "run_times": {"relaxation_and_ground_state": ["The learned potential PET-OMat, first guess at the structure, which DFT may not use (7 atoms): 8 s on 4 vCPUs (AMD EPYC).", "r²SCAN single point (7 atoms, 100 k-points, spin-polarised): 7 s on 4 vCPUs (AMD EPYC).", "r²SCAN relaxation (7 atoms, 400 k-points, 7 steps): 15 s on 4 vCPUs (AMD EPYC).", "r²SCAN single point, 4 runs (7 atoms): from 7 s (384 k-points, light settings) to 13 s (1,000 k-points) on 4 vCPUs (AMD EPYC), summing to 41 s.", "r²SCAN single point with band energies (7 atoms, 512 k-points, bands at 233 k-points): 19 s on 4 vCPUs (AMD EPYC).", "Together these used 6.0 vCPU-minutes."]}}